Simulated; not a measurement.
{"formula": "Sc3P2Te", "space_group": "P6_3/mmc", "property": "plasma frequency and Fermi velocity", "method": {"name": "r²SCAN", "program": "The DFT code and BoltzTraP2 26.3.1", "known_error": "In our tests on 28 metals, its plasma frequencies missed the measured ones by 13% in the median and were mostly too high, most of all in the magnets Fe and FeSn, at 1.7 and 2.6 times the measured."}, "notes": ["BoltzTraP2 interpolated the bands from 3264 irreducible k-points. The sums over the Fermi surface are at 300 K, without spin–orbit coupling. The plasma frequency is Drude's, unscreened. All electrons are taken to have one mean free path λ, which isn't calculated. Correlations that make electrons heavier are left out."], "values": {"plasma_frequency_eV": 3.02, "rms_fermi_velocity_1e5_m_per_s": 5.17, "resistivity_times_mean_free_path_1e-16_ohm_m2": 28.1, "lowest_plasma_frequency_eV": 0.48, "highest_plasma_frequency_eV": 3.68, "resistivity_times_mean_free_path_along_best_axis_1e-16_ohm_m2": 18.9, "resistivity_times_mean_free_path_along_worst_axis_1e-16_ohm_m2": null}, "structure": {"cell": {"a": 3.865, "c": 19.256}, "sites": [["Sc", "2a", 0, 0, 0], ["Sc", "4f", "1/3", "2/3", 0.1481], ["P", "4f", "1/3", "2/3", 0.5783], ["Te", "2b", 0, 0, 0.25]], "relaxed_in": "r²SCAN", "starting_structure": "a calculated one from the Alexandria database"}, "ground_state": {"method": "r²SCAN", "program": "dft", "energy_above_hull_meV_per_atom": 0, "magnetic_order": "none"}, "notes_on_the_results": {"notes": ["The plasma frequency is 3.68 eV in the ab plane and 0.48 along c, with a root mean square of 3.02. On their own k-mesh, these sums have 0.27 states per eV and atom at the Fermi level.", "The resistivity times λ is 18.9 × 10⁻¹⁶ Ω m² in the ab plane and 1000 along c, with a harmonic mean of 28.1. A product of over 999 isn't given as a value, since it is only rough, and the k-mesh's noise can make it far too low."]}, "run_times": {"this_property": ["r²SCAN single point with band energies (12 atoms, 200 k-points, bands at 38 k-points): 25 s on 4 vCPUs (AMD EPYC).", "r²SCAN single point with band energies, 11 runs (12 atoms, 200 k-points): from 10 s (bands at 99 k-points) to 48 s (bands at 1,632 k-points) on 16 vCPUs (AMD EPYC), summing to 4.5 min.", "BoltzTraP2, band interpolation and Boltzmann transport, 5 runs (12 atoms): from 4 s (5 bands, 38 irreducible k-points) to 22 s (6 bands, 1,248 irreducible k-points) on 4 vCPUs (AMD EPYC), summing to 41 s.", "BoltzTraP2, band interpolation and Boltzmann transport (12 atoms, 6 bands, 3,264 irreducible k-points): 75 s on 32 vCPUs (Intel Xeon).", "Together these used 1.9 vCPU-hours."]}}